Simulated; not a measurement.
{"formula": "RbNiIrCl6", "space_group": "P312", "property": "orbital make-up of the electronic states", "method": {"name": "r²SCAN+U+rVV10 (U = 2.4 eV on Ni), with Löwdin's projections of the states", "program": "our DFT code", "known_error": "In our tests on eleven compounds of Cr to Ni, VASP's U, which acts on other orbitals than our DFT code's, gave the d states 1 to 9 points more of the valence edge, in one made the lowest empty state another band's, and moved the d states' centre up by up to 0.4 eV and the anion's p down by up to 0.6 in the five where those were compared, while another choice of orbitals often changes a share by 10 to 60% of itself."}, "notes": ["Our DFT code projects the states on free atoms' orbitals, made orthogonal by Löwdin's method, and our own script averages over energy, so counts and shares are approximate.", "A shell's centre is the mean energy of the middle 80% of its filled states, over all its element's atoms, and its marks are the means around their 10% and 90% points. Its count includes its share of the bonds, so a formally empty shell has one too.", "Energies are from the valence-band top, and states are counted down to −12 eV, or −17 for Rb 4p and Cl 3p. A shell may have gaps between its marks, so its centre is a mean and needn't be a level. Weight in a distant band can pull a mark far out, and the centre too.", "The U lowers the filled states of the shell that it acts on and raises the empty ones, so these figures depend on its size.", "The shares of the highest filled and the lowest empty state are means over any states that are degenerate with them. Those within 0.3 eV can differ, since a flatter band nearby can outweigh that state.", "The rest of the states lies in shells that aren't named, such as most elements' outer s, or in no orbital, as between the atoms. Most metals' empty p shells aren't projected on, so their neighbours' counts and shares take in part of that weight.", "These states are calculated without spin–orbit coupling, which would split Ir 5d and Rb 4p.", "The remaining notes are on the crystal's structure and ground state.", "In our tests on five chlorides and bromides, the gap in r²SCAN with a U was up to 1.5 eV too narrow.", "With spin–orbit coupling a gap in r²SCAN+U+rVV10 is usually too narrow, so it needn't be nearer the real one than the gap without.", "r²SCAN+U+rVV10 can choose the wrong magnetic order, or give one to a crystal that really has none."], "caution": "The crystal's structure or ground state is in some doubt; see the notes after the results.", "values": {"filled_shells": {"Rb 4p": {"electrons_per_atom": 6.0, "centre_eV": -10.05, "lower_mark_eV": -10.1, "upper_mark_eV": -10.0}, "Ni 3d": {"electrons_per_atom": 8.3, "centre_eV": -3.95, "lower_mark_eV": -6.0, "upper_mark_eV": -2.2}, "Ir 5d": {"electrons_per_atom": 7.4, "centre_eV": -2.13, "lower_mark_eV": -5.2, "upper_mark_eV": -0.1}, "Cl 3p": {"electrons_per_atom": 5.5, "centre_eV": -3.22, "lower_mark_eV": -5.4, "upper_mark_eV": -1.3}}, "shares_within_0.3_eV_of_the_valence_band_top_percent": {"Ir 5d": 61, "Cl 3p": 36, "Ni 3d": 1, "the rest": 2}, "shares_within_0.3_eV_of_the_conduction_band_bottom_percent": {"Ni 3d": 64, "Cl 3p": 20, "Ir 5d": 12, "the rest": 5}, "shares_of_the_highest_filled_state_percent": {"Ir 5d": 60, "Cl 3p": 38, "Ni 3d": 1, "the rest": 1}, "shares_of_the_lowest_empty_state_percent": {"Ni 3d": 75, "Cl 3p": 14, "Ir 5d": 5, "the rest": 6}, "other_spins_edge_below_the_valence_band_top_eV": 0.01, "other_spins_edge_above_the_conduction_band_bottom_eV": 0.24, "top_and_bottom_have_opposite_spins": true}, "structure": {"cell": {"a": 6.133, "c": 7.384}, "sites": [["Rb", "1a", 0, 0, 0], ["Ni", "1d", "1/3", "2/3", 0.5], ["Ir", "1f", "2/3", "1/3", 0.5], ["Cl", "6l", 0.363, 0.0072, 0.6805]], "relaxed_in": "r²SCAN+U+rVV10 (U = 2.4 eV on Ni)", "starting_structure": "a calculated one from the Alexandria database"}, "ground_state": {"method": "r²SCAN+U+rVV10", "program": "our DFT code", "energy_above_hull_meV_per_atom": 34, "magnetic_order": "ferromagnetic", "kind_of_order_is_decided_in_this_method": false}, "notes_on_the_results": {"notes": ["The highest energy at which Rb 4p holds most of the states is −9.99 eV, and the next band begins 3.90 eV above that.", "The remaining notes are on the crystal's structure and ground state.", "The magnetic order is undecided, since the lowest states are too close to rank with confidence."]}, "run_times": {"this_property": ["Our DFT code, r²SCAN+U+rVV10 single point with density of states (9 atoms, 100 k-points, 968-point k-mesh for the density of states, spin-polarised): 47 s on 16 vCPUs (Intel Xeon)."]}}